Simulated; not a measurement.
{"material": "amorphous Zn₀.₆Al₀.₄O₁.₂ on Si₃Ge", "family": "amorphous insulators on silicon, germanium and other cubic channels", "design": {"channel": "Si3Ge", "host": "Zn", "guest": "Al", "share": 0.4, "nitrogen": 0}, "what": "one cell of amorphous Zn₀.₆Al₀.₄O₁.₂", "formula": "Al24Zn36O72", "method": "Quenched from the melt with the learned potential PET-MAD, which also gave the vibrations, and relaxed with its cell in r²SCAN (our DFT code). The gap with vibrations is from one snapshot, so its difference from the gap at rest is noisy. A gap is at Γ. It passes over one filled level for every 20 anions, and up to as many empty ones that are spread over fewer than ten atoms. The optical permittivity is from r²SCAN in VASP.", "check_against_measurements": {"summary": "This method failed its check, against internal photoemission from one group on 12 channels and photoemission from seven groups on silicon. Between channels, a change in the insulator's conduction edge over the channel's valence edge was 0.68 eV off (root mean square), where 0.5 was allowed and predicting no change gives 0.70. A change of insulator was 0.69 eV off for electrons, against 0.64, and 0.87 for holes, against 0.92. Without silica, both were about twice as far off as predicting no change. Against internal photoemission, the conduction edges of insulators other than silica lay 0.5 eV too low on silicon, on average, and 0.5 eV too high on germanium. Barriers for holes were 0.7 eV too high on average, and Al₂O₃'s and HfO₂'s on silicon 0.9 to 2.3 eV too high. Nine of the alloy channels weren't compared, SiGe among them. The channel's gap, which the barrier for electrons subtracts, is unchecked, as are the density, the permittivity and the bonds.", "properties": {}}, "caveats": ["By our own rule, a cell is partly crystallised if its cations' strongest Bragg peak is over half a perfect crystal's. Glassy ones have 0.15 to 0.4 of it, and some lie between.", "The hybrid's gaps of these glasses can miss those of real films by about 2 eV either way. Silica's is 9.9 eV against a measured 8.9 (Afanas'ev and Stesmans, 2000)."], "quench_ps": 15.6, "partly_crystallised": false, "density_g_cm3": 3.985, "optical_permittivity_zz": 3.046, "gap_ev": {"r2scan": 2.498, "hse06": 3.739, "dielectric_dependent_pbe0": 5.261, "dielectric_dependent_pbe0_with_vibrations": 5.078}, "cations": {"Al": {"anions_around": 4.083, "median_bond_angstrom": 1.765}, "Zn": {"anions_around": 3.806, "median_bond_angstrom": 1.961}}, "largest_force_left_ev_angstrom": 0.033, "structure_from_learned_potential": {"lattice_angstrom": [[12.034, 0.0, 0.0], [0.0, 12.034, 0.0], [0.0, 0.0, 12.034]], "sites_fractional": [["Zn", 0.0518, 0.9194, 0.3329], ["O", 0.8012, 0.6138, 0.6032], ["Al", 0.2747, 0.7862, 0.9752], ["O", 0.6093, 0.0795, 0.8785], ["O", 0.2767, 0.7898, 0.6534], ["O", 0.4599, 0.6712, 0.5382], ["Zn", 0.9879, 0.2586, 0.2733], ["O", 0.5917, 0.2525, 0.5745], ["O", 0.5755, 0.1264, 0.3807], ["Al", 0.6987, 0.8972, 0.6081], ["Zn", 0.0062, 0.5762, 0.8744], ["O", 0.6387, 0.5492, 0.4322], ["Al", 0.4501, 0.9475, 0.0496], ["Zn", 0.1208, 0.3121, 0.8672], ["Zn", 0.086, 0.0721, 0.6692], ["Al", 0.0697, 0.8207, 0.111], ["Al", 0.2513, 0.5833, 0.8275], ["O", 0.0247, 0.9404, 0.7533], ["O", 0.555, 0.9784, 0.1433], ["Zn", 0.6445, 0.8845, 0.2309], ["O", 0.1475, 0.0769, 0.9993], ["Al", 0.306, 0.9353, 0.753], ["Al", 0.4233, 0.1937, 0.1464], ["Al", 0.6439, 0.1349, 0.5094], ["Al", 0.3351, 0.6624, 0.6045], ["O", 0.9248, 0.0129, 0.3516], ["O", 0.9101, 0.355, 0.1745], ["Zn", 0.1, 0.3094, 0.5979], ["O", 0.6985, 0.2979, 0.8131], ["O", 0.5705, 0.6323, 0.0658], ["O", 0.773, 0.172, 0.2439], ["Al", 0.4512, 0.2853, 0.5591], ["O", 0.357, 0.1704, 0.2742], ["O", 0.968, 0.7572, 0.1919], ["Zn", 0.8033, 0.4272, 0.3129], ["O", 0.2633, 0.2645, 0.9329], ["O", 0.0372, 0.7285, 0.5856], ["O", 0.3913, 0.3282, 0.686], ["O", 0.0147, 0.4615, 0.5945], ["Zn", 0.1178, 0.6958, 0.4377], ["Al", 0.9401, 0.4109, 0.0443], ["Zn", 0.0426, 0.4494, 0.4216], ["Zn", 0.2567, 0.8979, 0.5154], ["O", 0.8097, 0.3744, 0.6143], ["O", 0.2267, 0.8714, 0.8638], ["Zn", 0.164, 0.5694, 0.0622], ["Zn", 0.8821, 0.7407, 0.5483], ["Zn", 0.754, 0.5839, 0.0871], ["O", 0.0137, 0.5344, 0.0287], ["O", 0.6159, 0.0134, 0.5805], ["O", 0.1177, 0.1807, 0.238], ["O", 0.1224, 0.6424, 0.7847], ["O", 0.1146, 0.9393, 0.1859], ["O", 0.8529, 0.1013, 0.8308], ["Zn", 0.8772, 0.2644, 0.5284], ["Al", 0.8905, 0.0413, 0.4938], ["Zn", 0.4161, 0.079, 0.3861], ["O", 0.784, 0.1397, 0.4858], ["O", 0.3826, 0.3278, 0.1035], ["O", 0.5683, 0.2075, 0.1546], ["O", 0.5328, 0.8806, 0.9397], ["Zn", 0.6622, 0.3606, 0.6687], ["O", 0.0314, 0.5906, 0.3532], ["Zn", 0.1032, 0.5866, 0.6295], ["O", 0.2275, 0.9973, 0.6391], ["Zn", 0.8562, 0.8333, 0.0789], ["Al", 0.8762, 0.4979, 0.6465], ["Zn", 0.5351, 0.6469, 0.2195], ["O", 0.3526, 0.8506, 0.0738], ["Zn", 0.4538, 0.0151, 0.596], ["Zn", 0.9223, 0.153, 0.9709], ["O", 0.7795, 0.939, 0.1737], ["O", 0.9847, 0.3052, 0.952], ["Al", 0.322, 0.3915, 0.9753], ["O", 0.1603, 0.8419, 0.4069], ["O", 0.9206, 0.3442, 0.3923], ["O", 0.1383, 0.2293, 0.7246], ["O", 0.7923, 0.4394, 0.0203], ["O", 0.6527, 0.7821, 0.5356], ["O", 0.4417, 0.3912, 0.4578], ["O", 0.5827, 0.7659, 0.3091], ["O", 0.8432, 0.927, 0.5785], ["Zn", 0.3013, 0.1884, 0.706], ["O", 0.3338, 0.6719, 0.9077], ["Al", 0.3635, 0.443, 0.1945], ["Al", 0.854, 0.0522, 0.2247], ["Al", 0.5757, 0.9514, 0.8174], ["Zn", 0.085, 0.9539, 0.9036], ["O", 0.9502, 0.095, 0.1216], ["O", 0.4086, 0.9327, 0.4578], ["O", 0.2592, 0.4205, 0.2878], ["O", 0.3839, 0.1553, 0.5458], ["O", 0.1643, 0.3405, 0.4593], ["Al", 0.9188, 0.6617, 0.2896], ["Zn", 0.6247, 0.7669, 0.9879], ["O", 0.7694, 0.722, 0.0117], ["Al", 0.638, 0.2112, 0.2827], ["O", 0.2313, 0.5947, 0.5178], ["O", 0.8101, 0.5721, 0.2402], ["Al", 0.2786, 0.1224, 0.9492], ["O", 0.9893, 0.1317, 0.5564], ["O", 0.2032, 0.4644, 0.8993], ["O", 0.3143, 0.5182, 0.0789], ["Al", 0.7243, 0.1663, 0.8631], ["Zn", 0.8624, 0.9612, 0.7567], ["O", 0.7566, 0.1805, 0.0078], ["O", 0.7009, 0.8979, 0.7559], ["Al", 0.0952, 0.0753, 0.1376], ["O", 0.8935, 0.5053, 0.7937], ["O", 0.3106, 0.0733, 0.8187], ["Zn", 0.618, 0.6089, 0.5871], ["O", 0.9898, 0.874, 0.0002], ["O", 0.6536, 0.3525, 0.3213], ["Zn", 0.2874, 0.4589, 0.4428], ["Zn", 0.77, 0.291, 0.1172], ["Zn", 0.7075, 0.6883, 0.3989], ["Zn", 0.5045, 0.8022, 0.461], ["Zn", 0.2304, 0.2628, 0.3193], ["O", 0.3885, 0.0885, 0.0435], ["Zn", 0.6362, 0.0863, 0.0575], ["O", 0.4316, 0.4487, 0.8926], ["Al", 0.4409, 0.4531, 0.7457], ["O", 0.1642, 0.7286, 0.0526], ["O", 0.3376, 0.5576, 0.7118], ["Zn", 0.7886, 0.4115, 0.8622], ["Al", 0.553, 0.4484, 0.3768], ["O", 0.4549, 0.9334, 0.7332], ["O", 0.8538, 0.745, 0.3902], ["O", 0.4783, 0.5051, 0.2605], ["Zn", 0.1141, 0.8071, 0.7062], ["O", 0.5693, 0.4901, 0.6896], ["Zn", 0.446, 0.5853, 0.9833]]}, "structure_after_r2scan": {"lattice_angstrom": [[12.055, 0.189, 0.094], [0.189, 11.7, -0.128], [0.094, -0.128, 12.275]], "sites_fractional": [["Zn", 0.0683, 0.9299, 0.3305], ["O", 0.801, 0.6129, 0.6013], ["Al", 0.2784, 0.7863, 0.976], ["O", 0.6132, 0.0713, 0.8829], ["O", 0.2774, 0.7917, 0.656], ["O", 0.4606, 0.6624, 0.5347], ["Zn", 0.9836, 0.2691, 0.2771], ["O", 0.5932, 0.2601, 0.5649], ["O", 0.5826, 0.1156, 0.3765], ["Al", 0.7009, 0.8964, 0.6054], ["Zn", 0.0035, 0.5829, 0.8723], ["O", 0.6475, 0.5404, 0.4286], ["Al", 0.451, 0.9375, 0.0389], ["Zn", 0.1241, 0.3155, 0.8675], ["Zn", 0.0836, 0.0754, 0.677], ["Al", 0.0661, 0.8183, 0.1088], ["Al", 0.2509, 0.5861, 0.8251], ["O", 0.0262, 0.9407, 0.7562], ["O", 0.5737, 0.9399, 0.1118], ["Zn", 0.6473, 0.8879, 0.2385], ["O", 0.1469, 0.0754, 0.0002], ["Al", 0.3101, 0.9347, 0.7539], ["Al", 0.4229, 0.187, 0.1464], ["Al", 0.6464, 0.1352, 0.5032], ["Al", 0.3364, 0.6584, 0.6035], ["O", 0.9333, 0.0179, 0.353], ["O", 0.924, 0.3571, 0.1661], ["Zn", 0.0972, 0.2999, 0.5912], ["O", 0.6947, 0.2987, 0.8194], ["O", 0.5679, 0.6335, 0.068], ["O", 0.7772, 0.1815, 0.2475], ["Al", 0.4507, 0.2901, 0.5578], ["O", 0.3569, 0.166, 0.2724], ["O", 0.968, 0.7541, 0.1899], ["Zn", 0.7741, 0.4453, 0.3408], ["O", 0.2589, 0.2659, 0.9465], ["O", 0.0356, 0.7283, 0.5845], ["O", 0.3959, 0.3251, 0.6883], ["O", 0.0123, 0.4594, 0.5961], ["Zn", 0.1165, 0.6993, 0.4387], ["Al", 0.9421, 0.414, 0.0395], ["Zn", 0.0324, 0.4527, 0.4263], ["Zn", 0.2589, 0.9045, 0.5212], ["O", 0.8116, 0.3696, 0.6286], ["O", 0.2347, 0.8762, 0.8683], ["Zn", 0.1628, 0.5659, 0.0512], ["Zn", 0.8828, 0.7382, 0.5434], ["Zn", 0.7504, 0.5859, 0.0928], ["O", 0.012, 0.5397, 0.0215], ["O", 0.6185, 0.0173, 0.5792], ["O", 0.1122, 0.1787, 0.2412], ["O", 0.1208, 0.645, 0.7821], ["O", 0.1167, 0.9368, 0.1821], ["O", 0.8531, 0.0986, 0.835], ["Zn", 0.874, 0.2686, 0.5244], ["Al", 0.8963, 0.0399, 0.4942], ["Zn", 0.4185, 0.0803, 0.3861], ["O", 0.7868, 0.1395, 0.4844], ["O", 0.3926, 0.327, 0.1042], ["O", 0.5663, 0.1795, 0.1589], ["O", 0.5187, 0.8687, 0.9202], ["Zn", 0.6618, 0.3534, 0.6754], ["O", 0.0306, 0.5939, 0.3546], ["Zn", 0.1044, 0.583, 0.6293], ["O", 0.2328, 0.0074, 0.6456], ["Zn", 0.8543, 0.8366, 0.0827], ["Al", 0.8754, 0.4973, 0.6533], ["Zn", 0.524, 0.6582, 0.2153], ["O", 0.3585, 0.8403, 0.0768], ["Zn", 0.4568, 0.0166, 0.5931], ["Zn", 0.9224, 0.1511, 0.9719], ["O", 0.781, 0.9442, 0.1862], ["O", 0.9828, 0.305, 0.9431], ["Al", 0.3274, 0.3915, 0.9777], ["O", 0.164, 0.8479, 0.415], ["O", 0.9057, 0.356, 0.3931], ["O", 0.1403, 0.2347, 0.7233], ["O", 0.7942, 0.4405, 0.0208], ["O", 0.6503, 0.7798, 0.5347], ["O", 0.4344, 0.3971, 0.4598], ["O", 0.5799, 0.7696, 0.312], ["O", 0.8458, 0.9259, 0.5774], ["Zn", 0.3026, 0.1861, 0.7052], ["O", 0.3372, 0.6694, 0.904], ["Al", 0.3619, 0.4465, 0.1942], ["Al", 0.86, 0.0562, 0.2306], ["Al", 0.5748, 0.9463, 0.812], ["Zn", 0.0844, 0.9481, 0.9049], ["O", 0.9489, 0.0938, 0.1213], ["O", 0.4078, 0.9332, 0.4586], ["O", 0.2574, 0.4201, 0.2849], ["O", 0.3865, 0.1585, 0.5387], ["O", 0.1571, 0.338, 0.4544], ["Al", 0.9174, 0.6636, 0.2888], ["Zn", 0.6203, 0.7767, 0.9973], ["O", 0.7648, 0.7272, 0.0199], ["Al", 0.6362, 0.2068, 0.2791], ["O", 0.2303, 0.5954, 0.5199], ["O", 0.8041, 0.5773, 0.2449], ["Al", 0.2782, 0.1193, 0.952], ["O", 0.9919, 0.1327, 0.5587], ["O", 0.2069, 0.4679, 0.899], ["O", 0.314, 0.5185, 0.0782], ["Al", 0.7226, 0.165, 0.8705], ["Zn", 0.8615, 0.9588, 0.7532], ["O", 0.755, 0.182, 0.0119], ["O", 0.7032, 0.8946, 0.7491], ["Al", 0.0936, 0.0763, 0.1358], ["O", 0.8892, 0.5129, 0.7963], ["O", 0.3171, 0.0764, 0.8218], ["Zn", 0.625, 0.6075, 0.5879], ["O", 0.9866, 0.8735, 0.0012], ["O", 0.6351, 0.3524, 0.3145], ["Zn", 0.279, 0.4573, 0.4374], ["Zn", 0.7841, 0.2926, 0.1228], ["Zn", 0.7057, 0.6911, 0.3948], ["Zn", 0.5018, 0.7975, 0.4626], ["Zn", 0.2259, 0.2606, 0.3152], ["O", 0.3881, 0.0812, 0.0439], ["Zn", 0.646, 0.0722, 0.0555], ["O", 0.4348, 0.4442, 0.8918], ["Al", 0.444, 0.4527, 0.7481], ["O", 0.1652, 0.7293, 0.0454], ["O", 0.3373, 0.5562, 0.7106], ["Zn", 0.7924, 0.4098, 0.8643], ["Al", 0.5407, 0.4553, 0.3773], ["O", 0.4581, 0.9324, 0.7243], ["O", 0.8509, 0.7497, 0.3906], ["O", 0.4662, 0.518, 0.2668], ["Zn", 0.1134, 0.8064, 0.7012], ["O", 0.5699, 0.4929, 0.6909], ["Zn", 0.4498, 0.5857, 0.982]]}, "run_times": ["r²SCAN and HSE06 on the channel's crystal in our DFT code (8 atoms): 120 s on 16 vCPUs (Intel Xeon).", "melt, quench and vibrations of the glass with PET-MAD, 6 runs (132 atoms): 1,769 to 4,527 s each on 4 vCPUs (AMD EPYC, Intel Xeon).", "r²SCAN relaxation of the glass in our DFT code, 6 runs (132 atoms): 262 to 813 s each on 16 vCPUs (Intel Xeon).", "levels of the glass in our DFT code, once with HSE06 and twice with dielectric-dependent PBE0, 6 runs (132 atoms): 365 to 1,210 s each on 16 vCPUs (AMD EPYC, Intel Xeon).", "melt and quench of the insulator on the channel with PET-MAD, 10 runs (258 atoms): 641 to 1,588 s each on 16 vCPUs (AMD EPYC, Intel Xeon).", "r²SCAN relaxation of the stack in our DFT code, 10 runs (258 atoms): 166 to 544 s each on 16 vCPUs (AMD EPYC, Intel Xeon)."]}